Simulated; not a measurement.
{"formula": "BaGdCuTe3", "space_group": "Cmcm", "property": "effective masses", "method": {"name": "r²SCAN+rVV10 without spin–orbit coupling or phonons, as the bare bands' conductivity masses, averaged over each edge's carriers at 300 K", "program": "The DFT code and BoltzTraP2 26.3.1", "known_error": "We have no test on magnets, whose masses depend strongly on the functional."}, "notes": ["A carrier's mass is the harmonic mean over directions.", "The distance to the next band is the least at one k-point, among the states within 0.1 eV of the edge.", "Spin–orbit coupling on its heavy atoms can change the masses markedly.", "The moments are held in their order, which a real crystal may have lost at 300 K. Another order, even of nearly the same energy, can halve or double a heavy mass.", "Coordinates of k are in the reciprocal axes of the conventional cell.", "The remaining notes are on the crystal's structure and ground state.", "Without spin–orbit coupling, a narrow gap in r²SCAN+rVV10 of a compound of Sb, Te, Hg or Tl can be too wide as well as too narrow.", "With spin–orbit coupling a gap in r²SCAN+rVV10 is usually too narrow, so it needn't be nearer the real one than the gap without.", "r²SCAN+rVV10 can choose the wrong magnetic order, or give one to a crystal that really has none."], "caution": "The crystal's structure or ground state is in some doubt; see the notes after the results.", "values": {"electron_mass_mₑ": 0.54, "electron_masses_by_direction_mₑ": {"along a": 0.28, "along b": 0.86, "along c": 1.2}, "electron_density_of_states_mass_mₑ": 0.65, "effective_density_of_conduction_states_at_300_K_per_cm3": 1.3e+19, "conduction_bottom_at": "zone-boundary point k = (0, 1, 0)", "distance_to_the_next_conduction_band_of_its_spin_eV": 0.45, "hole_mass_mₑ": 0.52, "hole_masses_by_direction_mₑ": {"along a": 0.29, "along c": 0.84, "along b": 0.87}, "hole_density_of_states_mass_mₑ": 0.59, "effective_density_of_valence_states_at_300_K_per_cm3": 1.1e+19, "valence_top_at": "Γ", "distance_to_the_next_valence_band_of_its_spin_eV": 0.02}, "structure": {"cell": {"a": 4.427, "b": 14.799, "c": 11.428}, "sites": [["Ba", "4c", 0, 0.2513, 0.25], ["Gd", "4a", 0, 0, 0], ["Cu", "4c", 0, 0.5331, 0.25], ["Te", "4c", 0, 0.9306, 0.25], ["Te", "8f", 0, 0.3618, 0.5633]], "relaxed_in": "r²SCAN+rVV10", "starting_structure": "a calculated one from the Materials Project"}, "ground_state": {"method": "r²SCAN+rVV10", "program": "dft", "energy_above_hull_meV_per_atom": 0, "magnetic_order": "antiferromagnetic", "kind_of_order_is_decided_in_this_method": false}, "notes_on_the_results": {"notes": ["The remaining notes are on the crystal's structure and ground state.", "The magnetic order is undecided, since the lowest states are too close to rank with confidence.", "The gap depends on the order: in r²SCAN+rVV10 and on the same k-points, another state, with a net moment of 7.0 μB per formula unit, has a gap that is 0.20 eV narrower."]}, "run_times": {"this_property": ["r²SCAN+rVV10 single point with band energies, 6 runs (12 atoms, 120 k-points, spin-polarised): from 22 s (bands at 6 k-points) to 57 s (bands at 254 k-points) on 16 vCPUs (AMD EPYC), summing to 4.0 min.", "BoltzTraP2, band interpolation and Boltzmann transport (12 atoms, 10 bands, 432 irreducible k-points): 27 s on 4 vCPUs (AMD EPYC).", "Together these used 66 vCPU-minutes."]}}